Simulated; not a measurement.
{"property": "formation energy and charge levels of a defect in a 2D semiconductor or insulator", "host": "monolayer PdSe₂ (pentagonal)", "formula": "PdSe2", "defect": "F on a site of Se", "symbol": "F_Se", "series": ["Atoms on a site of Se, in monolayer PdSe₂, with what is put in changing", "Monolayers with F on the site of an anion, with the host changing"], "method": "Plane-wave PAW DFT in our DFT code, on a free-standing monolayer that repeats only in its plane, with no symmetry and no vibrations. r²SCAN+rVV10 made 80 rough relaxations in a cell of 48 sites at one k-point, from different sites, remade bonds, random moves and net spins, and from the lowest neutral shapes among 120 relaxations in the learned potential PET-MAD and in another. r²SCAN+rVV10 relaxed the lowest few at each charge in the main cell of 72 sites at Γ, and HSE06, which has no dispersion here, relaxed the lowest few of those, and each charge's shape at the next. r²SCAN+rVV10 also tried HSE06's lowest. rev-vdW-DF2 relaxed only r²SCAN+rVV10's lowest, or failing that HSE06's. Each of these three functionals has its own lattice, which is held. Forces were brought under 0.025 eV/Å. The charges from −2 to +2 were tried. The screened hybrid is a single point on HSE06's structure. It is r²SCAN with a share of exact exchange that follows the sheet's calculated screening, from 7% at short range to 100% at long range. Spin–orbit coupling is only in the values that name it, which are single points with any moment along the normal. Each listed charge's lowest state in the main cell was tested by our DFT code's search for lower electronic states. A charged cell is corrected to a lone defect by our own form of the dielectric-slab correction (after Komsa and others, Phys. Rev. X 4, 031044), with r²SCAN+rVV10's static polarisabilities and the far atoms' potentials.", "lab_check_and_known_error": "This kind missed its lab check for levels, sites and ionisation energies, and passed it for the type of doping. The levels were measured by tunnelling in Mo and W dichalcogenides on substrates, while these sheets are free, and are themselves uncertain by 0.1 to 0.35 eV. With spin–orbit shifts added, HSE06's one-electron levels missed 21 measured depths by 0.30 eV on average (14% of the gap, against a mark of 10%), mostly by being shallower, and ordered 87% of clearly different pairs rightly. Its charge transition levels missed 12 by 0.29 eV (15%), the screened hybrid's by 0.27 (14%), and both ordered only 55% rightly. HSE06 had the measured type of doping in 24 of 26 cases, and the site, shape or spin in 10 of 14, some of them measured on thicker crystals, and two hosts' ionisation energies missed by 3% on average. Before doubtful measurements were set aside those were 25 of 29, 10 of 15 and, for three hosts, 6%. No formation energy was checked against a measurement. In r²SCAN+rVV10, and mostly in Mo and W dichalcogenides, a cell about twice as large moved formation energies and levels by 0.02 eV on average (under 1% of the mean energy or gap), though a shallow carrier's can move by 0.2. In that functional VASP repeated 49 formation energies to 0.02 eV on average (0.7% of their mean size), and 99 levels to under 0.01 eV (0.3% of the gap). In 59 cases from across this kind, a search with three times the starts found an HSE06 state that was over 0.1 eV lower (4% of a typical gap) at 10 of 195 charges, by up to 0.85 eV, though at none in a Mo or W dichalcogenide.", "definitions": "A defect counts as named while its guests stay near their sites and no other atom leaves its own by most of a bond. Other defects of the same atoms, such as swaps, weren't searched in full. Charge transition levels are thermodynamic, between the lowest shapes and spins found at each charge, and include the weakly screened energy of charging a sheet in vacuum. Of the band gaps, only the screened hybrid's and G₀W₀'s have that energy too, so a level just beyond another method's edge (a negative depth) can be inside a free sheet's gap. The screened hybrid's depths can be a few tenths of an eV too large, as its gap is mostly wider than G₀W₀'s and lacks spin–orbit coupling. A substrate or a dielectric would narrow the gap, and make donors and acceptors shallower. A carrier spreads over the cell if its mean weight on the outer half of the atoms is over 60% of that on all. A charge that is only such a carrier isn't counted, and a method that doesn't hold a charge has no value for its levels. A defect that is positive at mid-gap acts as a donor, and one that is negative as an acceptor, while a neutral one may still be a deep trap. There two charges are given where a level lies within 0.1 eV, and a neutral defect's spread carrier counts as given up. The screening length is 2π times the in-plane polarisability. One-electron levels are Kohn–Sham eigenvalues above that method's valence band, aligned by the far atoms with no charge correction. They're among the ten bands on either side of the last filled one, less those that spread over the cell. Without spin or spin–orbit coupling each holds two electrons. HSE06's solid reservoirs have r²SCAN+rVV10's cells, which are scaled to its own minimum unless they hold layers, chains or molecules. In a limit that is rich in one of the host's elements, the monolayer sets the other's, and no further compound is considered. A method in which the monolayer is unstable against its elements has no such limits. Heights count from the bent sheet, and nearest atoms are in Å from the defect's middle, with z along the normal. Moments are Hirshfeld's. A small v is a vacancy.", "notes": ["HSE06 suits metals poorly, so its formation energies that rest on metallic Pd are less sure, though the levels don't rest on that. In HSE06, r²SCAN+rVV10 and rev-vdW-DF2 that metal has a cohesion of about 3.0, 4.4 and 4.0 eV an atom.", "At the charge +2, r²SCAN+rVV10 didn't hold a further hole at the defect.", "In HSE06 the level to the charge -2 lies well inside the conduction band, and isn't listed.", "In the screened hybrid the charge +1 is stable over less than 0.15 eV, which is within the method's error."], "host_values": {"lattice_constants_Å": {"HSE06": [5.681, 5.846], "r²SCAN+rVV10": [5.642, 5.846], "rev-vdW-DF2": [5.678, 5.882]}, "bonds_in_HSE06_Å": {"Se–Se": [2.37], "Pd–Se": [2.43, 2.44]}, "band_gap_eV": {"HSE06": 2.21, "screened hybrid": 2.8, "r²SCAN+rVV10": 1.61, "rev-vdW-DF2": 1.39, "r²SCAN+rVV10 with spin–orbit coupling": 1.6, "G₀W₀ from r²SCAN, on HSE06's structure": 2.54}, "valence_band_from_the_vacuum_eV": {"HSE06": -5.97, "screened hybrid": -6.3, "r²SCAN+rVV10": -5.61, "rev-vdW-DF2": -5.6, "r²SCAN+rVV10 with spin–orbit coupling": -5.61}, "static_screening_length_in_r²SCAN+rVV10_Å": 28.5, "formation_energy_eV_per_formula_unit": {"HSE06": -1.3, "r²SCAN+rVV10": -0.51, "rev-vdW-DF2": -0.38}}, "formation_energy_when_neutral_eV": {"from F₂ gas and solid Se (P3_121)": {"HSE06": -0.46, "r²SCAN+rVV10": -0.88, "rev-vdW-DF2": -0.8}, "on the two limits": "They are lower bounds, since a guest's own compounds with the host's elements may form first, which can raise them by several eV.", "Se-rich, with F from F₂ gas": {"HSE06": -0.46, "r²SCAN+rVV10": -0.88, "rev-vdW-DF2": -0.8}, "Pd-rich, with F from F₂ gas": {"HSE06": -1.11, "r²SCAN+rVV10": -1.14, "rev-vdW-DF2": -0.99}}, "charge_with_the_Fermi_level_at_mid_gap": {"HSE06": "0", "screened hybrid": "0", "r²SCAN+rVV10": "0", "rev-vdW-DF2": "0"}, "charges_stable_within_the_gap": {"HSE06": [0, -1], "screened hybrid": [1, 0, -1]}, "charge_transition_levels": [{"transition": "(+1/0)", "caution": "Some of these results are doubtful; see the notes after them.", "from_the_vacuum_eV": {"HSE06": -6.1, "screened hybrid": -6.23, "r²SCAN+rVV10": -6.12, "rev-vdW-DF2": -5.98, "r²SCAN+rVV10 with spin–orbit coupling": -6.12}, "above_the_valence_band_eV": {"HSE06": -0.13, "screened hybrid": 0.07, "r²SCAN+rVV10": -0.51, "rev-vdW-DF2": -0.38, "r²SCAN+rVV10 with spin–orbit coupling": -0.51}, "below_the_conduction_band_eV": {"HSE06": 2.34, "screened hybrid": 2.74, "r²SCAN+rVV10": 2.12, "rev-vdW-DF2": 1.77, "r²SCAN+rVV10 with spin–orbit coupling": 2.12}, "notes_on_the_results": {"caution": ["At the charge +1 the carrier is lower when spread over the cell in r²SCAN+rVV10, where a higher state that holds it is counted."]}}, {"transition": "(0/-1)", "from_the_vacuum_eV": {"HSE06": -4.25, "screened hybrid": -4.29, "r²SCAN+rVV10": -4.3, "rev-vdW-DF2": -4.47, "r²SCAN+rVV10 with spin–orbit coupling": -4.3}, "above_the_valence_band_eV": {"HSE06": 1.73, "screened hybrid": 2.0, "r²SCAN+rVV10": 1.31, "rev-vdW-DF2": 1.12, "r²SCAN+rVV10 with spin–orbit coupling": 1.3}, "below_the_conduction_band_eV": {"HSE06": 0.49, "screened hybrid": 0.8, "r²SCAN+rVV10": 0.3, "rev-vdW-DF2": 0.27, "r²SCAN+rVV10 with spin–orbit coupling": 0.3}}], "agreement_of_the_methods": "HSE06, r²SCAN+rVV10 and rev-vdW-DF2 agree on the sign of the formation energy from the elements, and span 0.42 eV, or 48% of the largest. HSE06, screened hybrid, r²SCAN+rVV10 and rev-vdW-DF2 agree on its charge at mid-gap. From the vacuum, the 4 functionals' (+1/0) levels span 0.25 eV, or 11% of HSE06's gap. From the vacuum, the 4 functionals' (0/-1) levels span 0.22 eV, or 10% of HSE06's gap.", "states": [{"charge": 1, "method": "HSE06", "net_spin_μB": 0, "structure": "One F lies 0.78 Å inwards and 0.13 Å sideways from a site of Se, with 1 Se at 1.93 Å and 1 Pd at 2.34 Å. From it, that site's other neighbours are 1 Pd at 2.40 Å. The sheet bends by 0.2 Å across the cell.", "Bader_charges_e": ["F -0.67"], "one_electron_levels_in_the_gap_eV": {"HSE06": ["1.37: empty, 56% on Se, 33% on Pd, 10% on F", "1.87: empty, 51% on Se, 46% on Pd", "1.96: empty, 55% on Se, 38% on Pd, 6% on F"], "r²SCAN+rVV10 with spin–orbit coupling": ["0.51 (×2): empty", "1.25 (×2): empty", "1.38 (×2): empty", "1.55 (×2): empty"]}, "charge_correction_eV": 0.65, "nearest_atoms": ["F 0.00 0.00 -0.14", "Se -1.22 1.32 -0.85", "Pd 2.26 0.60 -0.19", "Pd -0.60 -2.32 -0.25", "Se 1.62 -2.95 0.52", "Se 1.71 2.78 0.73", "Pd -3.35 0.55 -0.03", "Se -2.88 -1.69 -0.86", "Se 2.92 -1.64 -0.96", "Pd -0.52 3.43 0.00"]}, {"charge": 0, "method": "HSE06", "net_spin_μB": 1, "structure": "One F lies 0.39 Å inwards and 0.37 Å sideways from a site of Se, with 2 Pd at 2.12 Å. From it, that site's other neighbours are 1 Se at 2.79 Å. The sheet bends by 0.2 Å across the cell.", "largest_moments_μB": ["Se 0.75", "Pd 0.07", "Pd 0.05"], "Bader_charges_e": ["F -0.70"], "one_electron_levels_in_the_gap_eV": {"HSE06": ["2.08: up, empty, 51% on Se, 46% on Pd", "1.55: down, empty, 73% on Se, 22% on Pd, 6% on F", "2.11: down, empty, 53% on Se, 44% on Pd"], "r²SCAN+rVV10 with spin–orbit coupling": ["0.90: empty", "1.44 (×2): empty"]}, "nearest_atoms": ["F 0.00 0.00 0.20", "Pd 1.90 0.84 -0.20", "Pd -0.80 -1.94 -0.09", "Se -1.66 1.76 -1.18", "Se 1.39 -2.66 0.65", "Se 2.61 -1.37 -0.92", "Se 1.20 3.05 0.56", "Se -3.05 -1.27 -0.82", "Pd -3.70 0.98 -0.15"]}, {"charge": -1, "method": "HSE06", "net_spin_μB": 0, "structure": "One F lies 0.11 Å inwards and 0.50 Å sideways from a site of Se, with 2 Pd at 2.10 Å. From it, that site's other neighbours are 1 Se at 3.17 Å. The sheet bends by 0.2 Å across the cell.", "Bader_charges_e": ["F -0.69"], "one_electron_levels_in_the_gap_eV": {"HSE06": ["0.11 (×2): filled, 69% on Se, 31% on Pd", "1.02: filled, 78% on Se, 19% on Pd"], "r²SCAN+rVV10 with spin–orbit coupling": ["0.08 (×4): filled", "0.88 (×2): filled", "1.52 (×2): empty"]}, "charge_correction_eV": 0.71, "nearest_atoms": ["F 0.00 0.00 0.55", "Pd 1.78 0.89 -0.10", "Pd -0.86 -1.86 0.10", "Se -1.86 1.83 -1.26", "Se 1.33 -2.62 0.80", "Se 1.03 3.10 0.56", "Se 2.49 -1.33 -0.80", "Se -3.05 -1.11 -0.73", "Pd -3.84 1.08 -0.08"]}], "lowest_neutral_shapes_of_the_search": [{"method": "r²SCAN+rVV10, roughly, in the small cell", "above_the_lowest_eV": 0.0, "net_spin_μB": 1, "structure": "One F lies 0.39 Å inwards and 0.36 Å sideways from a site of Se, with 2 Pd at 2.12 Å. From it, that site's other neighbours are 1 Se at 2.75 Å. The sheet bends by 0.2 Å across the cell."}, {"method": "r²SCAN+rVV10, roughly, in the small cell", "above_the_lowest_eV": 0.88, "net_spin_μB": 1, "structure": "One Pd lies 0.47 Å inwards and 1.02 Å sideways from a site of Se, with 1 F at 2.05 Å, 3 Se at 2.38, 2.43 and 2.78 Å and 1 Pd at 3.20 Å. From it, that site's other neighbours are 1 Pd at 3.38 Å. One F lies 0.62 Å outwards and 0.81 Å sideways from a site of Se, with 2 Pd at 2.05 Å. A site of Pd is empty, and around it Se–Se is 3.31 and 3.44 Å, against 3.34 and 3.55 Å in the perfect sheet. Those two sites are 2.43 Å apart. The sheet bends by 0.2 Å across the cell."}], "run_times": ["r²SCAN+rVV10 single point in our DFT code (48 atoms): 26 s on 4 vCPUs (AMD EPYC).", "r²SCAN+rVV10 rough relaxations of the search, up to eight in turn, in our DFT code, 20 runs (48 atoms): 58 to 2,453 s each on 4 vCPUs (AMD EPYC, Intel Xeon).", "relaxations with a learned potential, and not DFT (48 atoms): 13 s on one shared H100.", "relaxations with the learned potential PET-MAD, and not DFT (48 atoms): 108 s on 16 vCPUs (AMD EPYC).", "r²SCAN+rVV10 single point in our DFT code, 6 runs (72 atoms): 35 to 343 s each on 16 vCPUs (AMD EPYC, Intel Xeon).", "r²SCAN+rVV10 relaxation in our DFT code, 9 runs (72 atoms): 88 to 338 s each on 16 vCPUs (AMD EPYC, Intel Xeon).", "HSE06 single point in our DFT code (72 atoms): 16 s on one H100.", "HSE06 relaxation in our DFT code, 7 runs (72 atoms): 13 to 23 s each on one H200.", "HSE06 relaxation in our DFT code (72 atoms): 1,894 s on 16 vCPUs (Intel Xeon).", "HSE06 relaxation in our DFT code, 2 runs (72 atoms): 25 to 35 s each on one H100.", "HSE06 search for a lower electronic state in our DFT code, 3 runs (72 atoms): 32 to 45 s each on one H200.", "r²SCAN+rVV10 search for a lower electronic state in our DFT code, 4 runs (72 atoms): 312 to 549 s each on 16 vCPUs (AMD EPYC, Intel Xeon).", "screened hybrid single point in our DFT code (72 atoms): 30 s on one H200.", "screened hybrid single point with a search for a lower electronic state in our DFT code, 3 runs (72 atoms): 50 to 90 s each on one H200.", "rev-vdW-DF2 single point in our DFT code (72 atoms): 33 s on 16 vCPUs (AMD EPYC).", "rev-vdW-DF2 relaxation with a search for a lower electronic state in our DFT code, 4 runs (72 atoms): 146 to 244 s each on 16 vCPUs (AMD EPYC, Intel Xeon).", "r²SCAN+rVV10 spin–orbit single point in our DFT code (72 atoms): 17 s on one H100.", "r²SCAN+rVV10 spin–orbit single point with a search for a lower electronic state in our DFT code, 3 runs (72 atoms): 18 to 33 s each on one H200.", "HSE06 search for a lower electronic state in our DFT code (72 atoms): 57 s on one H100.", "screened hybrid single point with a search for a lower electronic state in our DFT code (72 atoms): 128 s on one H100.", "r²SCAN+rVV10 spin–orbit single point with a search for a lower electronic state in our DFT code (72 atoms): 39 s on one H100."]}